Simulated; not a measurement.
{"formula": "MgGa2Te2Se2", "space_group": "P1", "property": "infrared spectrum", "method": {"name": "r²SCAN+rVV10, from the harmonic vibrations at Γ and the Born charges, with the response to a field in r²SCAN", "program": "dft", "known_error": "In our tests of r²SCAN on 200 measured infrared and Raman lines of 41 crystals, half of the frequencies were within 1.6% and nine in ten within 7%, soft ones worst, but no intensity was compared with a measurement."}, "notes": ["By symmetry, the optical modes are 18A, seen in both Raman and infrared spectra.", "Only a few kinds of bond are examined in naming a mode's motion, so it may also stretch others.", "The lines are at their harmonic, transverse frequencies. Stability away from Γ wasn't calculated. Intensities are areas, averaged over directions and for a mole of the formula as it's written. A relative one has the largest as 100. Only the main shares of the kinetic energy are given.", "The values leave out spin–orbit coupling.", "The remaining notes are on the crystal's structure and ground state.", "The gap in r²SCAN+rVV10 is typically 20 to 30% too narrow, by our tests.", "With spin–orbit coupling a gap in r²SCAN+rVV10 is usually too narrow, so it needn't be nearer the real one than the gap without."], "caution": "Some of these results are doubtful; see the notes after them.", "values": {"infrared_active_lines": 18, "strongest_line_cm-1": 249, "its_intensity_km_per_mol": 296, "total_intensity_km_per_mol": 1546, "highest_polar_longitudinal_frequency_cm-1": 303, "lines": [{"frequency_cm-1": 67, "symmetry": "A", "relative_intensity": 1, "raman_active": true, "kinetic_energy": "Te 59%, Se 21%"}, {"frequency_cm-1": 69, "symmetry": "A", "relative_intensity": 2, "raman_active": true, "kinetic_energy": "Te 50%, Se 29%"}, {"frequency_cm-1": 87, "symmetry": "A", "relative_intensity": 1, "raman_active": true, "kinetic_energy": "Te 45%, Ga 28%, Se 20%"}, {"frequency_cm-1": 91, "symmetry": "A", "relative_intensity": 0, "raman_active": true, "kinetic_energy": "Ga 36%, Te 35%, Se 27%"}, {"frequency_cm-1": 94, "symmetry": "A", "relative_intensity": 3, "raman_active": true, "kinetic_energy": "Se 34%, Te 33%, Ga 23%"}, {"frequency_cm-1": 108, "symmetry": "A", "relative_intensity": 8, "raman_active": true, "kinetic_energy": "Se 46%, Ga 30%, Te 22%"}, {"frequency_cm-1": 116, "symmetry": "A", "relative_intensity": 0, "raman_active": true, "kinetic_energy": "Se 62%, Te 36%"}, {"frequency_cm-1": 153, "symmetry": "A", "relative_intensity": 0, "raman_active": true, "kinetic_energy": "Se 51%, Te 43%"}, {"frequency_cm-1": 168, "symmetry": "A", "relative_intensity": 0, "raman_active": true, "kinetic_energy": "Te 49%, Se 39%"}, {"frequency_cm-1": 191, "symmetry": "A", "relative_intensity": 60, "raman_active": true, "kinetic_energy": "Ga 61%, Te 33%"}, {"frequency_cm-1": 210, "symmetry": "A", "relative_intensity": 32, "raman_active": true, "kinetic_energy": "Ga 65%, Te 27%"}, {"frequency_cm-1": 219, "symmetry": "A", "relative_intensity": 49, "raman_active": true, "kinetic_energy": "Ga 49%, Se 44%", "motion": "stretches Ga–Se"}, {"frequency_cm-1": 229, "symmetry": "A", "relative_intensity": 31, "raman_active": true, "kinetic_energy": "Ga 65%, Se 27%", "motion": "stretches Ga–Se"}, {"frequency_cm-1": 232, "symmetry": "A", "relative_intensity": 66, "raman_active": true, "kinetic_energy": "Ga 53%, Se 38%", "motion": "stretches Ga–Se"}, {"frequency_cm-1": 238, "symmetry": "A", "relative_intensity": 8, "raman_active": true, "kinetic_energy": "Ga 56%, Se 31%", "motion": "stretches Ga–Se"}, {"frequency_cm-1": 249, "symmetry": "A", "relative_intensity": 100, "raman_active": true, "kinetic_energy": "Mg 72%"}, {"frequency_cm-1": 260, "symmetry": "A", "relative_intensity": 86, "raman_active": true, "kinetic_energy": "Mg 84%", "motion": "stretches Mg–Se"}, {"frequency_cm-1": 286, "symmetry": "A", "relative_intensity": 73, "raman_active": true, "kinetic_energy": "Mg 79%, Se 17%", "motion": "stretches Mg–Se"}]}, "structure": {"cell": {"a": 5.917, "b": 5.981, "c": 6.946, "alpha": 114.32, "beta": 114.44, "gamma": 90.2}, "sites": [["Mg", "1a", 0, 0, 0], ["Ga", "1a", 0.2718, 0.7746, 0.497], ["Ga", "1a", 0.4998, 0.5415, 0.995], ["Te", "1a", 0.1136, 0.16, 0.7195], ["Te", "1a", 0.8678, 0.4167, 0.2758], ["Se", "1a", 0.4026, 0.8986, 0.2599], ["Se", "1a", 0.613, 0.6293, 0.7308]], "relaxed_in": "r²SCAN+rVV10", "starting_structure": "a calculated one from the Open Quantum Materials Database"}, "ground_state": {"method": "r²SCAN+rVV10", "program": "dft", "energy_above_hull_meV_per_atom": 37, "magnetic_order": "none"}, "notes_on_the_results": {"notes": ["The second strongest line, at 260 cm⁻¹, is 86% as strong as the strongest, so a small error could make them change places.", "The Born charges, as means over directions and each element's atoms, are 2.04 for Mg, 2.56 for Ga, −1.54 for Te and −2.04 for Se. A line's dipole needn't follow from the mean Born charges, since their principal values run from −2.06 to −0.69 for Te and from −2.75 to −1.14 for Se."]}, "run_times": {"this_property": ["r²SCAN+rVV10 finite-difference Γ-point phonons with their ground state (7 atoms, 96 k-points): 3.4 min on 16 vCPUs (Intel Xeon).", "r²SCAN DFPT permittivity and Born charges with their ground state (7 atoms, 96 k-points, further k-points of its own for the field's response): 91 s on 16 vCPUs (Intel Xeon).", "Together these used 78 vCPU-minutes."]}}